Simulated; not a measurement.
{"formula": "BaCu2In3", "space_group": "P6/mmm", "property": "electric field gradients and quadrupole couplings", "method": {"name": "r²SCAN", "program": "dft", "known_error": "In our tests on 74 crystals, 83 quadrupole couplings of various elements lay typically 10% from the measured ones, and within 25% four times in five, though small ones can be far off."}, "notes": ["The gradients are for atoms at rest. Vzz is the tensor's principal value of largest size. A coupling is the size of eQVzz/h, for the isotope's tabulated quadrupole moment Q (Stone, IAEA, INDC(NDS)-0833, 2021).", "Spin–orbit coupling is left out, which can move the gradients at and beside In. In our tests it moved some heavy elements' by next to nothing, and Bi's in Bi₂Se₃ by over half."], "caution": "Some of these results are doubtful; see the notes after them.", "values": {"sites": {"Ba": {"Vzz_1e21_V_per_m2": 6.96, "asymmetry": 0.0, "isotope": "137Ba", "quadrupole_coupling_size_MHz": 39.7, "highest_NQR_line_MHz": 19.9}, "Cu": {"Vzz_1e21_V_per_m2": -0.67, "asymmetry": 0.0, "Vzz_axis": "along c", "isotope": "63Cu", "quadrupole_coupling_size_MHz": 3.58, "highest_NQR_line_MHz": 1.79}, "In": {"Vzz_1e21_V_per_m2": -6.69, "asymmetry": 0.26, "isotope": "115In", "quadrupole_coupling_size_MHz": 125, "highest_NQR_line_MHz": 20.7}}}, "structure": {"cell": {"a": 6.105, "c": 4.301}, "sites": [["Ba", "1a", 0, 0, 0], ["Cu", "2c", "1/3", "2/3", 0], ["In", "3g", 0.5, 0, 0.5]], "relaxed_in": "r²SCAN", "starting_structure": "a guess, made by putting other elements into a known structure and scaling its cell"}, "ground_state": {"method": "r²SCAN", "program": "dft", "energy_above_hull_meV_per_atom": 112, "magnetic_order": "none"}, "notes_on_the_results": {"notes": ["At Cu, a coarser mesh of k-points changes the gradient by 14%.", "By Löwdin's projections, Cu's d orbitals hold 9.77 electrons, and dxy + dx²−y² − (dxz + dyz)/2 − dz² is +0.05, with z along the axis of Vzz. These counts move charge from anions to cations, so they compare only between sites with like neighbours, and to about 0.03 electron. A positive imbalance makes Vzz more positive, but uneven p orbitals, which aren't counted, often outweigh it.", "At Ba and In, a coarser mesh of k-points may change the gradient by up to a quarter, or by 0.04 × 10²¹ V/m² where it is small."]}, "run_times": {"this_property": ["r²SCAN single point with electric field gradients (6 atoms, 3,724 k-points): 11 s on 16 vCPUs (AMD EPYC).", "r²SCAN single point with electric field gradients (6 atoms, 1,815 k-points): 11 s on 4 vCPUs (AMD EPYC).", "r²SCAN single point (6 atoms, 768 k-points): 19 s on 4 vCPUs (AMD EPYC).", "Together these used 4.9 vCPU-minutes."]}}